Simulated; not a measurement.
{"formula": "C8H10Ag2N6O4S", "space_group": "C2/c", "property": "spin–orbit splittings at the band edges", "method": {"name": "r²SCAN with spin–orbit coupling", "program": "dft", "known_error": "In our tests on 11 semiconductors with no atom heavier than tellurium, r²SCAN's split-off energies were typically 5% under the measured ones (in Carrier and Wei, arXiv:cond-mat/0403409), while its gaps are usually too narrow, and its spin splittings have had only one test against measurement (Sakano et al., arXiv:1205.3005)."}, "notes": ["The bands, and so the gap, were made self-consistent with spin–orbit coupling, with no atom moved.", "The crystal has an inversion, which with time reversal keeps every level twofold, so no band's spins are split.", "Coordinates of k are in the reciprocal axes of the conventional cell.", "The remaining notes are on the crystal's structure and ground state.", "r²SCAN+rVV10 puts Cu's and Ag's filled d levels too high, so such a compound's gap is typically 0.6 to 1.1 eV too narrow, and can close."], "structure": {"cell": {"a": 13.582, "b": 8.248, "c": 11.159, "beta": 108.29}, "sites": [["Ag", "8f", 0.2429, 0.1961, 0.2944], ["C", "8f", 0.0682, 0.2938, 0.9642], ["C", "8f", 0.1124, 0.4128, 0.0523], ["C", "8f", 0.1132, 0.2692, 0.8705], ["C", "8f", 0.2292, 0.4751, 0.9492], ["O", "8f", 0.0432, 0.0399, 0.1704], ["O", "8f", 0.0833, 0.249, 0.3324], ["N", "8f", 0.1917, 0.4964, 0.5452], ["N", "8f", 0.1921, 0.0705, 0.5613], ["N", "8f", 0.1932, 0.3581, 0.8619], ["H", "8f", 0.0058, 0.2181, 0.9722], ["H", "8f", 0.084, 0.436, 0.1315], ["H", "8f", 0.087, 0.1732, 0.8012], ["H", "8f", 0.1446, 0.0178, 0.6055], ["H", "8f", 0.1529, 0.1324, 0.4807], ["S", "4e", 0, 0.1432, 0.25]], "relaxed_in": "r²SCAN+rVV10", "starting_structure": "a measured one from the Crystallography Open Database"}, "values": {"r²SCAN_gap_without_the_coupling_eV": 2.38, "r²SCAN_gap_with_the_coupling_eV": 2.36, "valence_top_at": "Γ", "conduction_bottom_at": "zone-boundary point k = (0.5, 0.5, −0.5)", "valence_spin_splitting_meV": 0, "valence_spin_splitting_coefficient_α_eV_Å": 0, "conduction_spin_splitting_meV": 0, "conduction_spin_splitting_coefficient_α_eV_Å": 0}, "ground_state": {"method": "r²SCAN+rVV10", "program": "dft", "energy_above_hull_meV_per_atom": 191, "magnetic_order": "none"}, "notes_on_the_results": {"notes": ["Without the coupling, neither edge is a threefold level that lies clear of the other bands, so no split-off energy is given."]}, "run_times": {"this_property": ["r²SCAN single point, 2 runs (62 atoms): 8 s (18 k-points) and 22 s (75 k-points) on 16 vCPUs (Intel Xeon).", "r²SCAN single point with band energies, 3 runs (62 atoms, 18 k-points): from 16 s (bands at 27 k-points) to 34 s (bands at 61 k-points) on 16 vCPUs (Intel Xeon), summing to 71 s.", "r²SCAN+SOC single point with band energies (62 atoms, 18 k-points, with a search for the band edges over many further k-points): 33 s on 16 vCPUs (Intel Xeon).", "Together these used 36 vCPU-minutes."]}}